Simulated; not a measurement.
{"formula": "Pd", "space_group": "Fm-3m", "property": "dilute substitutional solute", "of": {"solute": "Mn"}, "method": {"name": "r²SCAN supercell, relaxed in a fixed cell and corrected for its strain", "program": "dft", "known_error": "In pure non-magnetic metals, plain r²SCAN missed 22 measured heats of solution by 0.13 eV on average and up to 0.5, 32 changes of volume by 0.6 Å³ and up to 3.8, with transition metals' the worst, and 18 bindings with a vacancy by 0.07 eV and up to 0.2, and all three heats at saturation were 0.3 to 0.7 eV too high; no magnet was checked in this functional."}, "notes": ["One atom of Mn took the place of one of Pd in a ferromagnetic supercell of 48 atoms that repeats every 9.6 Å, and the atoms were relaxed in the fixed cell.", "No site between the atoms was calculated. Each relaxation kept its starting symmetry, so a lower form with less would have been missed. Zero-point motion and the entropy of vibrations are left out."], "caution": "Some of these results are doubtful; see the notes after them.", "values": {"replaces": "Pd", "heat_of_solution_from_its_element_eV": -1.6, "heat_of_solution_at_saturation_eV": -0.01, "change_of_volume_Å3_per_solute_atom": -0.5, "solute_moment_μB": 4.2}, "structure": {"cell": {"a": 3.912}, "sites": [["Pd", "4a", 0, 0, 0]], "relaxed_in": "r²SCAN", "starting_structure": "a measured one from the Crystallography Open Database"}, "ground_state": {"method": "r²SCAN", "program": "dft", "energy_above_hull_meV_per_atom": 0, "magnetic_order": "ferromagnetic"}, "notes_on_the_results": {"notes": ["Its heat of solution is −1.60 eV, counted from antiferromagnetic δ-Mn (space group Im-3m, lower in r²SCAN than its usual form), so dissolving it gives off heat. At saturation the heat is −0.01 eV, with a chemical potential, counted from the element at 0 K, of −1.59 eV for Mn, in equilibrium with solid MnPd₁₀ (structure by analogy). With little or no cost even then, it may dissolve far beyond the dilute limit, or form a compound that isn't listed.", "Relaxing moves the nearest atoms: 12 Pd by 0.02 Å inwards on average. By the cell's stress and the host's bulk modulus, each atom of Mn would shrink the crystal by 0.5 Å³, or 4% of a mean atom's volume. The Mn has a moment of 4.19 μB, along the host's. It changes the crystal's net moment by +2.95 μB.", "The real host may have no moments, and any that they induce on the solute would then be false too.", "The remaining notes are on the crystal's structure and ground state.", "Learned potentials relaxed some other structures of this formula and put them higher, and DFT didn't calculate them, so one may still be lower.", "DFT often gives a metal weak moments that the real one lacks, so this one's may not be real."]}, "run_times": {"this_property": ["Choice of a supercell: 4 s on 16 vCPUs (AMD EPYC).", "r²SCAN single point, 3 runs (1 atom, 10,368 k-points, spin-polarised): 42 to 52 s each on 4 vCPUs (AMD EPYC), summing to 2.3 min.", "r²SCAN single point, 3 runs (48 atoms, spin-polarised): from 65 s (3×3×3 k-mesh) to 7.0 min (6×6×6 k-mesh) on 16 vCPUs (AMD EPYC), summing to 9.2 min.", "r²SCAN relaxation in a fixed cell, 2 runs (48 atoms, 3×3×3 k-mesh, spin-polarised): 79 s (3 steps) and 94 s (4 steps) on 16 vCPUs (AMD EPYC).", "Together these used 3.4 vCPU-hours.", "Its runs, timed or not, include those on the perfect crystal, but not any shared ones behind its elements' energies and its competing phases."]}}